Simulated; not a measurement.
{"formula": "LiHo3Ge2O8F2", "space_group": "C2/c", "property": "point defect", "of": {"defect": "Er on Ho's site", "site": ["Ho", "4e", 0, 0.7104, 0.25]}, "method": {"name": "HSE06 supercell at one k-point, with the atoms held where r²SCAN left them after a search in PBEsol, and corrected for its size, with the 4f electrons of Er held in the core, as many as Er³⁺ has", "program": "VASP 6.6.1, with our DFT code for the band gap and the permittivities, and pydefect 0.10.1 for the correction", "known_error": "This sort of defect wasn't checked systematically, but donors' levels deeper than 0.1 eV were 0.3 eV from measured ones on average, and anion vacancies' 0.5 eV; any level at which the 4f shell of Er gains or loses an electron is missing, and so is any charge that needs one."}, "notes": ["An electron that might trap itself beside it wasn't sought.", "The remaining notes are on the crystal's structure and ground state.", "Ho is calculated as trivalent, with its 4f electrons held in the core, so their moment and levels are left out. Its PAW file is pslibrary's, regenerated with an added f projector that was set by agreement with VASP.", "The gap in r²SCAN is usually too narrow, but the 4f levels that are left out, above all Pr's and Tb's, can really lie inside a wide gap, and make the real one narrower still."], "caution": "Some of these results are doubtful; see the notes after them.", "structure": {"cell": {"a": 17.533, "b": 5.04, "c": 11.574, "beta": 130.71}, "sites": [["Li", "4c", 0.25, 0.25, 0], ["Ho", "4e", 0, 0.7104, 0.25], ["Ho", "8f", 0.1212, 0.2939, 0.1496], ["Ge", "8f", 0.1455, 0.2645, 0.4901], ["O", "8f", 0.0329, 0.4229, 0.4283], ["O", "8f", 0.1321, 0.0796, 0.9756], ["O", "8f", 0.1556, 0.4313, 0.3665], ["O", "8f", 0.2285, 0.4055, 0.6712], ["F", "8f", 0.0701, 0.0929, 0.6676]], "relaxed_in": "r²SCAN", "starting_structure": "a measured one from the Crystallography Open Database"}, "values": {"stable_charges": null, "transition_levels": null}, "ground_state": {"method": "r²SCAN", "program": "our DFT code", "energy_above_hull_meV_per_atom": 7, "magnetic_order_without_4f_moments": "none"}, "notes_on_the_results": {"notes": ["Charges from +2 to −2 were calculated, in a supercell of 96 atoms whose images lie 11.6 Å apart. There, at one mean-value k-point, away from Γ, VASP relaxed 17 defect structures with PBEsol, and then, with r²SCAN, the best at each charge that the defect held. A relaxation stops, often at its first step in the second functional, once it is predicted to gain under 4 meV more in the first or 8 meV in the second, and that gain is counted. One that runs out of steps may have up to 50 meV left. The size correction (after Kumagai and Oba) uses a static permittivity of 11.4 to 16.5 by axis. Of two sites it is on the one that is lowest at a charge of 0, by 0.01 eV in PBEsol. Its other charges were started only there, and on another site its levels may differ.", "VASP then ran HSE06 on four of the defect's structures and on the perfect cell, with the atoms held. Those are the states that were stable in r²SCAN or might become so, and the hybrid hasn't tested any other charge. The valence-band top is the perfect cell's highest level, moved by r²SCAN's step from its k-point to the true top, and the gap of 6.2 eV is HSE06's by our DFT code. The 4f electrons of Ho are held in the core, so any band edge, level or trapping that they would bring is left out.", "Its levels in HSE06 aren't settled, since the study in r²SCAN, with self-interaction taken out, traps a hole on it, and the hybrid binds it less than that study does, and by under 0.6 eV if at all, on a structure from that study.", "Counting from the valence-band top, the study from r²SCAN's energies, in the same gap, has (+1/0) at 0.96 eV; (0/−2) at 5.16 eV. That study's energy at a charge of +1 isn't plain r²SCAN's, whose self-interaction tends to spread a carrier. The trapped hole's energy is taken from its orbital, as calculated in the same structure without that carrier. Not all of that study's levels are settled.", "These further numbers aren't settled. By HSE06's own states, at +1, 0, −1 and −2, (+1/0) lies 0.40 eV above the valence-band top, and (0/−2) lies 0.90 eV below the conduction-band bottom."]}, "run_times": {"this_property": ["Our DFT code, r²SCAN single point (32 atoms, 24 k-points): 35 s on 4 vCPUs (Intel Xeon).", "Our DFT code, HSE06 single point (32 atoms, 24 k-points): 2.0 min on 16 vCPUs (AMD EPYC).", "Our DFT code, r²SCAN single point with band energies (32 atoms, 72 k-points, bands at 4 k-points): 17 s on 16 vCPUs (Intel Xeon).", "Our DFT code, r²SCAN DFPT Γ-point phonons, permittivity and Born charges with their ground state (32 atoms, 24 k-points, 24-point k-mesh for the field's response in a reduced basis): 26 min on 16 vCPUs (Intel Xeon).", "pydefect, finite-size charge corrections, 25 runs: 2 to 3 s each on 4 vCPUs, summing to 63 s.", "Its runs, timed or not, include those on the perfect crystal, and the semilocal search for the defect's structures."]}}